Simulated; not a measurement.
{"formula": "LiTlNd2Mo4O16", "space_group": "C2/c", "property": "point defect", "of": {"defect": "Mg on Nd's site"}, "method": {"name": "HSE06 supercell at one k-point, with the atoms held where r²SCAN left them after a search in PBEsol, and corrected for its size", "program": "VASP 6.6.1, with our DFT code for the band gap and the permittivities, and pydefect 0.10.1 for the correction", "known_error": "Only two deep acceptors' levels were checked, which were 0.06 and 0.13 eV deeper than measured; it binds localised holes less deeply than our study in r²SCAN, by up to 2 eV in the widest gaps."}, "notes": ["Charges from +1 to −1 were calculated, in a supercell of 144 atoms whose images lie 10.3 Å apart. There, at one mean-value k-point, away from Γ, VASP relaxed ten defect structures with PBEsol, and then, with r²SCAN, the best at each charge that the defect held. A relaxation stops, often at its first step in the second functional, once it is predicted to gain under 4 meV more in the first or 8 meV in the second, and that gain is counted. One that runs out of steps may have up to 50 meV left. The size correction (after Kumagai and Oba) uses a static permittivity of 11.8 to 16.1 by axis.", "Only the nearest neighbours are listed, so longer bonds may be left out.", "In such a compound of Mo and Tl, HSE06's gap may be too wide as well as too narrow, and the levels' depths err with it.", "The remaining notes are on the crystal's structure and ground state.", "Nd is calculated as trivalent, with its 4f electrons held in the core, so their moment and levels are left out. Its PAW file is pslibrary's, regenerated with an added f projector that was set by agreement with VASP.", "The gap in r²SCAN is usually too narrow, but the 4f levels that are left out, above all Pr's and Tb's, can really lie inside a wide gap, and make the real one narrower still.", "The ground state's values with spin–orbit coupling are our DFT code's without it, plus the changes that VASP finds in r²SCAN, since our DFT code can't add it with our PAW files that hold 4f electrons in the core."], "caution": "Some of these results are doubtful; see the notes after them.", "values": {"host_band_gap_eV": 3.81, "stable_charges": [0, -1], "further_charges_may_be_stable": true, "transition_levels": [{"charges": "0/-1", "above_valence_band_eV": 0.62, "below_conduction_band_eV": 3.19}]}, "structure": {"cell": {"a": 5.331, "b": 12.956, "c": 19.656, "beta": 93.43}, "sites": [["Li", "4e", 0, 0.1848, 0.25], ["Tl", "4e", 0, 0.4649, 0.25], ["Nd", "8f", -0.0001, 0.3536, 0.0337], ["Mo", "8f", 0.0127, 0.2474, 0.6495], ["Mo", "8f", 0.0168, 0.0621, 0.0929], ["O", "8f", 0.1024, 0.0936, 0.3298], ["O", "8f", 0.1263, 0.3635, 0.8296], ["O", "8f", 0.1509, 0.1658, 0.0431], ["O", "8f", 0.1704, 0.2611, 0.5694], ["O", "8f", 0.2222, 0.044, 0.6022], ["O", "8f", 0.231, 0.2119, 0.715], ["O", "8f", 0.235, 0.1561, 0.8651], ["O", "8f", 0.2452, 0.4802, 0.5401]], "relaxed_in": "r²SCAN", "starting_structure": "a calculated one from the Materials Project"}, "ground_state": {"method": "r²SCAN", "program": "our DFT code", "energy_above_hull_meV_per_atom": 0, "magnetic_order_without_4f_moments": "none"}, "notes_on_the_results": {"notes": ["VASP then ran HSE06 on three of the defect's structures and on the perfect cell, with the atoms held. Those are the states that were stable in r²SCAN or might become so, and the hybrid hasn't tested any other charge. The valence-band top is the perfect cell's highest level, moved by r²SCAN's step from its k-point to the true top, and the gap of 3.8 eV is HSE06's by our DFT code. These values leave out spin–orbit coupling, which hardly changes the ground state's gap. The 4f electrons of Nd are held in the core, so any band edge, level or trapping that they would bring is left out.", "As the Fermi level rises through the gap, the defect's charge goes from 0 to −1. (0/−1) lies 0.62 eV above the valence-band top and 3.19 eV below the conduction-band bottom. No positive state was found to be stable in the gap (but no starting structure put a second hole into the first one's distortion).", "Counting from the valence-band top, the study from r²SCAN's energies, in the same gap, has (0/−1) at 1.01 eV. That study's energy at a charge of 0 isn't plain r²SCAN's, whose self-interaction tends to spread a carrier. The trapped hole's energy is taken from its orbital, as calculated in the same structure without that carrier.", "At a charge of −1, it has 5 O at 2.09 to 2.29 Å, where Nd had 8 O at 2.37 to 2.57 Å (of which 3 O are now 2.77 to 3.08 Å away), and lies 0.5 Å off the site. At a charge of 0, with one unpaired electron and 48% of the atoms' spin on one Tl, it has 5 O at 2.10 to 2.19 Å, where Nd had 8 O at 2.37 to 2.57 Å (of which 3 O are now 2.91 to 3.05 Å away), and lies 0.5 Å off the site, and one Tl atom has moved 0.9 Å towards the defect's site.", "With self-interaction taken out, the study in r²SCAN traps a hole 1.01 eV from the valence-band top, at a charge of 0. Methods can differ by half an eV or more on such a carrier, even on one structure.", "At a charge of +1, r²SCAN's own state would be stable. It is left out, since this method can't put a further hole's energy on the same footing as the trapped first one's, so the defect may well turn positive."]}, "run_times": {"this_property": ["Our DFT code, r²SCAN single point, 2 runs (48 atoms): 14 s (20 k-points) and 26 s (75 k-points) on 16 vCPUs (Intel Xeon).", "Our DFT code, HSE06 single point with band energies (48 atoms, 12 k-points, bands at 2 k-points): 4.5 min on 32 vCPUs (Intel Xeon).", "Our DFT code, r²SCAN single point with band energies (48 atoms, 45 k-points, bands at 4 k-points): 31 s on 16 vCPUs (Intel Xeon).", "Our DFT code, r²SCAN DFPT Γ-point phonons, permittivity and Born charges with their ground state (48 atoms, 20 k-points, 72-point k-mesh for the field's response in a reduced basis): 1.8 h on 16 vCPUs (Intel Xeon).", "pydefect, finite-size charge corrections, 19 runs: 2 to 5 s each on 4 vCPUs, summing to 53 s.", "Its runs, timed or not, include those on the perfect crystal, and the semilocal search for the defect's structures."]}}